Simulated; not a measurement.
{"formula": "Pb2ZrTiO6", "space_group": "R3m", "property": "point defect", "of": {"defect": "Fe on Ti's site"}, "method": {"name": "DD-RSH-CAM supercell at one k-point, with the atoms relaxed from where r²SCAN left them after a search in PBEsol, and corrected for its size, with r²SCAN's changes of energy in a larger supercell of 130 atoms", "program": "VASP 6.6.1, with our DFT code for the band gap and the permittivities, and pydefect 0.10.1 for the correction", "known_error": "Only four levels of V to Ni in semiconductors were checked, which were 0.5 eV from measured ones on average and up to 1.2; those tests had no larger supercell and no relaxation in the hybrid. This method failed a later check on 3d metals on a host atom's site, though it would have passed without the cases in Ge. It missed 4 of 13 measured levels, and we allowed at most a fifth. With each missed one put at a band edge, it was off by 27% of the gap on average, and a guess of mid-gap by 28%. That leaves out 32 more, which it hadn't settled or hadn't been run for. Of the 8 in hosts other than Ge it missed 1, and was off by 19%, against that guess's 23%."}, "notes": ["Charges from +2 to −4 were calculated, in a supercell of 60 atoms whose images lie 10.0 Å apart. There, at one mean-value k-point, away from Γ, VASP relaxed 55 defect structures with PBEsol, and then, with r²SCAN, the best at each charge that the defect held. A relaxation stops, often at its first step in the second functional, once it is predicted to gain under 4 meV more in the first or 8 meV in the second, and that gain is counted. One that runs out of steps may have up to 50 meV left. The size correction (after Kumagai and Oba) uses a static permittivity of 30 to 171 by axis.", "The remaining notes are on the crystal's structure and ground state.", "In a wide-gap oxide of Ti, V, Nb, Ta, Mo or W, the gap in r²SCAN is typically 0 to 15% below the measured edge of absorption, by our tests."], "caution": "Some of these results are doubtful; see the notes after them.", "values": {"stable_charges": null, "transition_levels": null}, "structure": {"cell": {"a": 5.735, "c": 14.245}, "sites": [["Pb", "3a", 0, 0, 0], ["Pb", "3a", 0, 0, 0.4975], ["Zr", "3a", 0, 0, 0.7296], ["Ti", "3a", 0, 0, 0.2297], ["O", "9b", 0.1667, 0.8333, 0.2936], ["O", "9b", 0.1768, 0.8232, 0.7987]], "relaxed_in": "r²SCAN", "starting_structure": "a calculated one from the Materials Project"}, "ground_state": {"method": "r²SCAN", "program": "our DFT code", "energy_above_hull_meV_per_atom": 31, "magnetic_order": "none"}, "notes_on_the_results": {"notes": ["VASP then relaxed the perfect cell and seven of the defect's structures in DD-RSH-CAM, on the same lattice. The perfect cell's atoms moved by up to 0.05 Å, which gained 0.11 eV, and the defect's structures were given the same moves beforehand. The valence-band top is the perfect cell's highest level, moved by r²SCAN's step from its k-point to the true top, and the gap of 4.4 eV is DD-RSH-CAM's by our DFT code. These values leave out spin–orbit coupling, which narrows the ground state's gap by 0.04 eV. DD-RSH-CAM's share of exact exchange falls from 100% at short range to 16% at long range, which is the inverse of the crystal's electronic permittivity, and is half way between at 0.3 Å. Where a band edge is made of d levels whose shell isn't full, DD-RSH-CAM's gap can be far too wide: by 1 to 3 eV in the monoxides from MnO to NiO (Liu et al., 2020, J. Phys.: Condens. Matter 32, 015502). In our tests it is 0.7 eV too wide in TiO₂, whose shell is empty, and in LiCoO₂, whose cobalt has no moment, it is 6.5 eV where HSE06 gives 4.2.", "With r²SCAN, VASP also relaxed the states that are stable or nearly so in a larger supercell, of 130 atoms whose images lie 12.8 Å apart, and corrected them likewise. That changed their energies by +0.01 eV at +1, +0.03 eV at 0, +0.01 eV at −1, +0.05 eV at −2 and −0.12 eV at −3. DD-RSH-CAM wasn't run in that cell, and its energies at those charges are given the same changes.", "Its levels in DD-RSH-CAM aren't settled, since not every run finished soundly.", "Counting from the valence-band top, the study from r²SCAN's energies, in HSE06's gap of 3.9 eV, has (+1/−1) at 0.93 eV; (−1/−2) at 3.02 eV. That puts (+1/−1) 2.96 eV and (−1/−2) 0.86 eV below HSE06's conduction-band bottom.", "These further numbers aren't settled. By DD-RSH-CAM's own states, at −1, −2 and −4, (−1/−4) lies 2.05 eV below the conduction-band bottom.", "The functionals r²SCAN and HSE06 agree that this defect can turn positive (a donor level) or negative (an acceptor level), but not on its charges: in r²SCAN it is stable at a charge of +1, −1 and −2; in HSE06 at +1, −1 and −4. A level counts here however deep it is, and needn't dope the crystal. Further charges may be stable in each. The defect has no settled list of charges in DD-RSH-CAM. The one level that can be compared is (+1/−1): r²SCAN and HSE06 put it 24% and 4% of the way up their gaps, and differ by 20% of the gap. Levels that aren't settled in DD-RSH-CAM are left out of this comparison, and the functionals may differ more on those. These results aren't independent: each hybrid starts from r²SCAN's structures and spins and tries no other charge, and r²SCAN takes HSE06's band edges.", "The remaining notes are on the crystal's structure and ground state.", "Another structure of this formula, one from the Materials Project in space group P4mm, lies 10 meV per atom below the crystal."]}, "run_times": {"this_property": ["Our DFT code, r²SCAN DFPT permittivity and Born charges with their ground state (10 atoms, 4×4×4 k-mesh, further k-points of its own for the field's response): 16 s on 4 vCPUs (AMD EPYC).", "Our DFT code, RPA@r²SCAN dielectric matrix at one q-point with its ground state (10 atoms, 4 k-points, 1,214 empty bands, 150 eV screening cutoff): 10 s on 16 vCPUs (AMD EPYC).", "Our DFT code, DD-RSH-CAM single point (10 atoms, 50 k-points): 21 s on 16 vCPUs (AMD EPYC).", "Our DFT code, DD-RSH-CAM's screened stand-in single point with band energies (10 atoms, 50 k-points, bands at 3 k-points): 44 s on 16 vCPUs (AMD EPYC).", "Our DFT code, r²SCAN single point (10 atoms, 4×4×4 k-mesh): 6 s on 4 vCPUs (AMD EPYC).", "Our DFT code, HSE06 single point with band energies (10 atoms, 50 k-points, bands at 3 k-points): 34 s on 16 vCPUs (AMD EPYC).", "Our DFT code, r²SCAN single point with band energies (10 atoms, 5×5×5 k-mesh, bands at 4 k-points): 7 s on 4 vCPUs (AMD EPYC).", "Our DFT code, r²SCAN DFPT Γ-point phonons, permittivity and Born charges with their ground state (10 atoms, 4×4×4 k-mesh, further k-points of its own for the field's response): 17 s on 16 vCPUs (AMD EPYC).", "Our DFT code, r²SCAN DFPT Γ-point phonons with their ground state (10 atoms, 320 k-points): 36 s on 16 vCPUs (AMD EPYC).", "pydefect, finite-size charge corrections, 59 runs: 2 to 4 s each on 4 vCPUs, summing to 2.4 min.", "Its runs, timed or not, include those on the perfect crystal, and the semilocal search for the defect's structures."]}}